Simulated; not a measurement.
{"formula": "Mn3Se2S2", "space_group": "P-1", "property": "magnetic ground state among collinear orders", "method": {"name": "r²SCAN", "program": "dft", "known_error": "On metals of V to Ni other than oxides and halides in our tests, it told rightly whether a magnet has a net moment or is an antiferromagnet in 82 of 96, made strong magnets' net moments 14% too large on average, and gave moments to 13 of 22 that have no magnetic order. Its competing phases and elements may have used any of our builds. Put on one zero, their energies agreed within 0.13 meV per atom in nine of ten, but about one magnetic run in fifty ended in another state."}, "notes": ["The moments are spins alone, and a site's is that within a sphere whose radius is about 0.4 of its atom's shortest bond.", "A label such as Mn1 counts that element's sites, in the structure's order.", "Plain r²SCAN's moments in the antiferromagnetic metals that we tested were about right where the measured ones are large, but 1 to 2 μB too high where those are about 2 μB or less. Plain r²SCAN also gives moments, small or large, to many metals that have no magnetic order.", "Without a U, r²SCAN can turn an insulating sulfide or selenide with moments into a metal, as r²SCAN did GaV₄S₈ in our tests, though most such metals had no gap in HSE06 either.", "r²SCAN's large moments on Mn made several metals' volumes over 5% too large in our tests."], "caution": "Some of these results are doubtful; see the notes after them.", "structure": {"cell": {"a": 3.787, "b": 6.251, "c": 6.726, "alpha": 63.13, "beta": 76.13, "gamma": 84.76}, "sites": [["Mn", "1a", 0, 0, 0], ["Mn", "2i", 0.3001, 0.3073, 0.4595], ["Se", "2i", 0.3843, 0.037, 0.2654], ["S", "2i", 0.1189, 0.4407, 0.7459]], "relaxed_in": "r²SCAN", "starting_structure": "a calculated one from the Alexandria database"}, "values": {"magnetic_order": "antiferromagnetic", "kind_of_order_is_decided_in_this_method": true, "net_moment_μB_per_formula_unit": 0.0, "site_moments_μB": {"Mn1": [4.09, -4.09], "Mn2": [3.73, -3.73], "Se": [0.11, -0.11]}, "list_of_orders": [{"order": "parallel spins", "energy_meV_per_magnetic_atom": 0}, {"order": "spins opposed in none of the Mn1–Mn2 pairs at 3.19 Å, all of the Mn2–Mn2 pairs at 3.41 Å, none of the Mn1–Mn2 pairs at 4.91 Å and all of the Mn2–Mn2 pairs at 5.43 Å", "energy_meV_per_magnetic_atom": 4.3}, {"order": "spins opposed in all of the Mn1–Mn2 pairs at 3.19 Å, half of the Mn2–Mn2 pairs at 3.41 Å, none of the Mn1–Mn2 pairs at 4.91 Å and none of the Mn2–Mn2 pairs at 5.43 Å", "energy_meV_per_magnetic_atom": 12.3}, {"order": "the ground state's order (spins opposed in all of the Mn1–Mn2 pairs at 3.19 Å, half of the Mn2–Mn2 pairs at 3.41 Å, none of the Mn1–Mn2 pairs at 4.91 Å and all of the Mn2–Mn2 pairs at 5.43 Å)", "energy_meV_per_magnetic_atom": 17.6}]}, "ground_state": {"method": "r²SCAN", "program": "dft", "energy_above_hull_meV_per_atom": 51}, "notes_on_the_results": {"notes": ["By their coarse meshes of k-points, the list's energies can be several meV off.", "The crystal's relaxation began in space group C2/m with 7 atoms in the primitive cell, and didn't keep that symmetry.", "Spins are opposed in all of the Mn1–Mn2 pairs at 3.21 Å and in none of the Mn2–Mn2 pairs at 3.26 Å.", "This is the lowest state found from 19 collinear starts. The list's distances and energies, per Mn, are from rougher runs with fewer k-points, on the structure relaxed from parallel spins. With the two compared states relaxed and with the full k-points, this state lies 47 meV per Mn below parallel spins. The list leaves out further states, from +13.4 up.", "This order ends lower than in the list, after a relaxation that strains the crystal by up to 7.9% and shifts atoms by up to 0.13 Å."]}}